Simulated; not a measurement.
{"material": "amorphous SiO₂/largely crystalline HfO₂ with an oxide layer of 50% Ho and 50% Tl", "family": "dipole layers between amorphous silica and largely crystalline hafnia", "design": {"dopant": "Ho", "codopant": "Tl", "share": 50}, "added_cations_1e14_per_cm2": {"Ho": 3.63, "Tl": 3.63}, "method": "Learned potentials made this structure. NEP89 quenched the two films, and PET-MAD relaxed them, and then, with every mass set to 25 u, melted the middle of the stack at 5000 K, held it at 3200 K for 4.5 ps, cooled it to 1400 K in 9 ps and then to 100 K, and relaxed it. r²SCAN in our DFT code at 500 eV (PAW, Γ point, dipole correction) then relaxed it for up to 12 steps, towards 0.12 eV/Å. Atoms tagged 0 stayed where the potentials put them, and those tagged 2 moved as one body. The undoped stacks' and crystalline oxides' values were calculated beforehand in our DFT code, with the same PAW files. A threshold shift is the vacuum step of a blank, which is the same stack with a layer of HfO₂, less this stack's. The learned potential is poor for open 4f shells, so it melted Y in place of Ho, and only the DFT relaxation tells the two apart. There Ho is trivalent, with its 4f electrons held in the core, so their levels are left out of the gap.", "check_against_measurements": "This method missed its check: for six elements, differences between mean shifts were 0.32 V off, where 0.25 was allowed and predicting no change gives 0.44. That supports a large change's direction, and not its size. The other quantities are unchecked. No measured shift was compared for Ho. No measured shift was compared for Tl.", "limits": "There is no silicon channel, gate metal or fixed charge, and the layer was put at the interface by hand. The potentials have no explicit long-range electrostatics. PET-MAD's energies favour large dipoles more than r²SCAN's do, so it probably exaggerates differences between layers. The slab's free faces can set its gap. The melt's height is fixed by an assumed volume for each oxide, which the added thickness mostly repeats.", "note": "This is one small glass. Its step scatters from glass to glass by 0.6 to 1.2 V, depending on the layer, so only the mean of many is a prediction. A state's shares are as our DFT code divides it among the atoms, and another division would give other shares.", "caution": "Some of these results are doubtful; see the notes after them.", "zero_of_the_shifts": "The blank only adds HfO₂ to HfO₂, which should shift nothing, yet its vacuum step lies 0.26 ± 0.05 V from that of the stack with no layer, for an unknown cause. So the zero of these shifts is unsure by about that much, and those from the blank were mostly more negative than the measured ones.", "threshold_shift_of_all_cells_V": {"mean": -0.807, "standard_error": 0.076, "cells": 126, "mean_from_the_stack_with_no_layer": -0.536}, "r2SCAN": {"vacuum_step_hafnia_less_silica_eV": -1.256, "slab_gap_eV": 2.903, "highest_filled_state_shares": {"Si": 0.03, "O": 0.56, "Hf": 0.0, "Tl": 0.4, "Ho": 0.01}, "lowest_empty_state_shares": {"Si": 0.0, "O": 0.41, "Hf": 0.57, "Tl": 0.0, "Ho": 0.01}, "threshold_shift_V": -0.827, "largest_force_left_eV_per_angstrom": 0.456, "dopants": {"Ho": {"effective_coordination_number": 4.51, "oxygen_bond_angstrom": 2.193, "share_of_its_oxygens_on_Si": 0.38, "share_of_its_oxygens_on_Hf": 0.62}, "Tl": {"effective_coordination_number": 2.71, "oxygen_bond_angstrom": 2.576, "share_of_its_oxygens_on_Si": 0.77, "share_of_its_oxygens_on_Hf": 0.23}}, "Si_O_Si_bridges": 43, "oxygens_on_one_Si": 10, "O_O_bonds": 0}, "structure_from_the_learned_potentials": {"cell_angstrom": [10.5, 10.5, 29.0], "elements": "Si Si Si O O Si O Si O O O O O Si O Si O Si O O O Si O O Si O O O O O Si Si Si O Si Si O Si O O O O Si O Si O O O O O Si Si O O O Si Si O O O Si O O Si O O O O O O O O Hf O O O Hf O O O O O O O O O O O Hf Hf O O O O Hf O Hf Hf Hf Hf Hf O O O O Hf O Hf O Hf Hf O O O O Hf O O Hf O Hf Hf Hf O O Hf Hf O Hf Hf O O O O Hf O O O O O O O O O Tl Ho O O Tl Ho O O Tl O Ho Tl O O Ho O", "tags": "1000001001111010101000100000111111001100000110100011111111101111011010001222122122122221111112211121212112121222112111222112211122122121112212211111111111111111", "positions_angstrom": [[4.605, 6.58, 11.88], [4.351, 6.326, 8.725], [2.448, 8.462, 7.876], [2.838, 4.144, 6.036], [7.627, 9.33, 5.178], [5.653, 1.527, 7.625], [5.13, 0.776, 8.92], [7.677, 0.293, 5.872], [6.146, 0.677, 6.306], [1.1, 4.785, 12.474], [7.754, 8.216, 12.382], [4.11, 6.354, 10.327], [1.884, 7.425, 11.831], [7.079, 5.138, 5.978], [8.825, 0.17, 11.893], [1.261, 4.443, 6.286], [3.541, 5.745, 12.792], [0.442, 7.311, 6.226], [4.074, 10.052, 10.9], [1.574, 8.473, 6.492], [0.241, 3.421, 5.484], [9.214, 2.897, 5.801], [8.661, 5.799, 12.171], [8.537, 1.519, 5.142], [8.112, 7.9, 5.808], [5.745, 7.101, 8.566], [7.882, 7.853, 7.429], [10.353, 6.924, 7.677], [9.645, 5.124, 9.657], [10.451, 2.4, 11.911], [1.168, 7.506, 10.412], [9.018, 1.718, 11.312], [7.418, 6.683, 12.819], [1.51, 6.096, 9.658], [7.291, 6.694, 8.418], [4.309, 4.074, 6.714], [6.23, 10.277, 12.567], [7.791, 9.797, 12.786], [3.362, 9.729, 8.224], [4.557, 2.524, 7.026], [8.149, 4.062, 5.416], [8.451, 0.153, 7.29], [8.473, 1.536, 8.159], [10.082, 7.52, 10.684], [3.721, 0.229, 9.492], [7.405, 5.312, 7.57], [1.528, 8.576, 9.256], [3.285, 7.091, 7.79], [7.002, 2.208, 8.228], [9.685, 7.836, 5.374], [4.7, 9.714, 12.372], [9.073, 6.254, 10.696], [7.765, 6.754, 9.917], [1.483, 6.769, 14.27], [7.835, 2.652, 11.764], [9.307, 9.904, 15.602], [0.641, 3.288, 13.13], [9.138, 1.428, 9.643], [8.988, 0.768, 16.469], [4.376, 4.826, 8.149], [1.942, 6.142, 12.897], [6.098, 6.022, 12.099], [1.982, 2.573, 13.732], [0.312, 5.652, 8.682], [0.984, 4.418, 7.905], [2.569, 1.325, 9.573], [4.679, 8.096, 12.403], [9.368, 2.627, 7.399], [3.782, 10.292, 13.547], [7.318, 6.586, 5.244], [1.026, 5.926, 5.648], [5.529, 4.662, 5.788], [1.216, 9.88, 19.736], [3.756, 6.413, 22.036], [6.243, 1.167, 23.795], [3.756, 9.913, 22.038], [6.413, 2.908, 19.63], [6.285, 6.414, 21.838], [1.038, 6.409, 21.859], [5.18, 4.753, 19.848], [6.242, 4.665, 23.792], [3.443, 1.16, 23.856], [3.283, 8.061, 16.334], [8.683, 8.161, 23.858], [0.997, 4.66, 23.815], [6.243, 8.17, 23.788], [9.012, 2.906, 22.044], [7.646, 8.329, 19.523], [6.286, 9.911, 19.759], [3.8, 8.233, 18.325], [5.128, 8.149, 20.237], [10.4, 4.658, 20.203], [3.128, 1.17, 16.216], [6.285, 9.92, 21.834], [2.294, 6.411, 23.439], [5.061, 2.665, 18.196], [1.448, 6.338, 19.795], [9.103, 4.618, 18.667], [10.13, 1.158, 22.338], [9.192, 1.315, 18.352], [7.536, 9.912, 23.423], [2.413, 8.164, 19.91], [1.039, 9.912, 21.858], [7.672, 4.718, 20.052], [5.513, 7.114, 18.033], [2.294, 2.909, 23.438], [5.19, 4.796, 16.62], [10.127, 4.658, 22.341], [5.136, 1.15, 20.22], [7.535, 6.411, 23.425], [2.294, 9.911, 23.439], [9.012, 9.909, 22.042], [10.406, 8.031, 20.184], [2.398, 1.103, 19.913], [6.287, 2.91, 21.836], [1.319, 2.881, 19.747], [2.424, 4.559, 19.93], [8.898, 8.566, 16.503], [7.535, 2.908, 23.425], [3.443, 8.161, 23.855], [4.874, 4.663, 22.319], [3.834, 4.429, 17.976], [6.475, 6.455, 19.68], [1.04, 2.905, 21.856], [3.758, 2.912, 22.04], [9.278, 8.025, 18.395], [3.691, 1.081, 18.264], [2.527, 2.79, 18.082], [4.873, 8.164, 22.317], [4.875, 1.163, 22.318], [10.468, 2.998, 18.071], [0.998, 8.162, 23.816], [8.681, 4.658, 23.856], [0.138, 6.365, 18.105], [10.128, 8.161, 22.341], [7.582, 0.93, 19.481], [10.355, 1.277, 20.16], [8.009, 6.213, 17.991], [0.999, 1.162, 23.816], [8.685, 1.157, 23.857], [2.443, 9.87, 18.072], [9.013, 6.41, 22.046], [3.442, 4.662, 23.854], [2.457, 4.548, 16.308], [7.772, 3.35, 14.006], [6.514, 6.322, 16.295], [10.277, 3.487, 14.498], [5.067, 9.956, 18.163], [4.45, 2.296, 14.154], [1.414, 2.728, 15.96], [7.329, 6.487, 14.377], [2.912, 6.334, 18.269], [1.31, 1.162, 7.614], [10.138, 9.897, 18.444], [2.534, 9.806, 15.262], [3.056, 3.31, 10.905], [7.932, 3.04, 18.201], [8.269, 9.923, 14.333], [1.709, 6.494, 16.323], [0.388, 9.903, 15.256]]}, "structure_after_r2SCAN": {"cell_angstrom": [10.5, 10.5, 29.0], "elements": "Si Si Si O O Si O Si O O O O O Si O Si O Si O O O Si O O Si O O O O O Si Si Si O Si Si O Si O O O O Si O Si O O O O O Si Si O O O Si Si O O O Si O O Si O O O O O O O O Hf O O O Hf O O O O O O O O O O O Hf Hf O O O O Hf O Hf Hf Hf Hf Hf O O O O Hf O Hf O Hf Hf O O O O Hf O O Hf O Hf Hf Hf O O Hf Hf O Hf Hf O O O O Hf O O O O O O O O O Tl Ho O O Tl Ho O O Tl O Ho Tl O O Ho O", "tags": "1000001001111010101000100000111111001100000110100011111111101111011010001222122122122221111112211121212112121222112111222112211122122121112212211111111111111111", "positions_angstrom": [[4.597, 6.485, 11.889], [4.351, 6.326, 8.725], [2.448, 8.462, 7.876], [2.838, 4.144, 6.036], [7.627, 9.33, 5.178], [5.653, 1.527, 7.625], [5.204, 0.69, 8.904], [7.677, 0.293, 5.872], [6.146, 0.677, 6.306], [1.184, 4.541, 12.277], [7.716, 8.162, 12.616], [4.128, 6.356, 10.336], [1.971, 7.262, 11.798], [7.079, 5.138, 5.978], [8.683, 0.026, 11.739], [1.261, 4.443, 6.286], [3.569, 5.573, 12.79], [0.442, 7.311, 6.226], [4.212, 9.64, 10.758], [1.574, 8.473, 6.492], [0.241, 3.421, 5.484], [9.214, 2.897, 5.801], [8.638, 5.794, 12.19], [8.537, 1.519, 5.142], [8.112, 7.9, 5.808], [5.745, 7.101, 8.566], [7.882, 7.853, 7.429], [10.353, 6.924, 7.677], [9.634, 5.15, 9.68], [10.332, 2.236, 11.824], [1.21, 7.477, 10.409], [8.919, 1.591, 11.242], [7.379, 6.593, 12.91], [1.513, 6.094, 9.621], [7.291, 6.694, 8.418], [4.309, 4.074, 6.714], [6.102, 10.184, 12.507], [7.66, 9.783, 12.748], [3.362, 9.729, 8.224], [4.557, 2.524, 7.026], [8.149, 4.062, 5.416], [8.451, 0.153, 7.29], [8.473, 1.536, 8.159], [10.134, 7.504, 10.771], [3.84, 0.095, 9.53], [7.405, 5.312, 7.57], [1.534, 8.581, 9.271], [3.285, 7.091, 7.79], [7.002, 2.208, 8.228], [9.685, 7.836, 5.374], [4.613, 9.545, 12.331], [9.068, 6.283, 10.72], [7.8, 6.846, 9.912], [1.298, 6.48, 14.093], [7.702, 2.509, 11.639], [9.11, 10.072, 15.471], [0.491, 3.182, 12.994], [9.161, 1.362, 9.604], [9.146, 1.052, 16.255], [4.376, 4.826, 8.149], [1.945, 5.914, 12.778], [6.106, 5.956, 12.08], [1.648, 2.344, 13.813], [0.301, 5.645, 8.68], [0.984, 4.418, 7.905], [2.786, 1.224, 9.924], [4.64, 7.939, 12.616], [9.368, 2.627, 7.399], [3.596, 10.27, 13.322], [7.318, 6.586, 5.244], [1.026, 5.926, 5.648], [5.529, 4.662, 5.788], [0.52, 10.045, 19.594], [3.022, 6.596, 21.856], [5.509, 1.35, 23.615], [3.022, 10.096, 21.858], [5.734, 3.09, 19.415], [5.551, 6.596, 21.659], [0.304, 6.592, 21.68], [4.455, 4.924, 19.692], [5.508, 4.848, 23.613], [2.71, 1.342, 23.676], [2.666, 8.307, 16.16], [7.949, 8.344, 23.679], [0.264, 4.843, 23.636], [5.509, 8.353, 23.609], [8.278, 3.089, 21.864], [6.919, 8.492, 19.332], [5.615, 10.081, 19.586], [3.101, 8.425, 18.178], [4.404, 8.324, 20.05], [9.672, 4.857, 20.021], [2.567, 1.313, 16.204], [5.551, 10.103, 21.655], [1.561, 6.593, 23.259], [4.39, 2.873, 17.985], [0.706, 6.537, 19.607], [8.401, 4.82, 18.442], [9.396, 1.341, 22.159], [8.581, 1.522, 18.163], [6.802, 10.094, 23.243], [1.693, 8.334, 19.783], [0.306, 10.094, 21.678], [6.963, 4.899, 19.824], [4.788, 7.259, 17.845], [1.56, 3.092, 23.259], [4.444, 4.986, 16.401], [9.393, 4.841, 22.161], [4.425, 1.34, 20.023], [6.802, 6.594, 23.246], [1.56, 10.093, 23.26], [8.278, 10.092, 21.862], [9.679, 8.163, 20.01], [1.652, 1.284, 19.842], [5.553, 3.092, 21.656], [0.599, 3.086, 19.596], [1.716, 4.77, 19.731], [8.423, 8.854, 16.367], [6.801, 3.09, 23.245], [2.709, 8.343, 23.675], [4.14, 4.846, 22.14], [3.054, 4.636, 17.852], [5.747, 6.629, 19.486], [0.306, 3.088, 21.677], [3.024, 3.095, 21.86], [8.574, 8.194, 18.225], [3.031, 1.245, 18.248], [1.868, 2.929, 18.003], [4.139, 8.347, 22.137], [4.141, 1.346, 22.139], [9.804, 3.229, 17.909], [0.265, 8.345, 23.636], [7.948, 4.84, 23.677], [-0.586, 6.557, 17.906], [9.394, 8.344, 22.161], [6.863, 1.086, 19.159], [9.593, 1.543, 19.972], [7.262, 6.409, 17.756], [0.265, 1.345, 23.636], [7.951, 1.34, 23.678], [1.776, 10.066, 18.0], [8.279, 6.593, 21.867], [2.708, 4.845, 23.674], [1.682, 4.725, 16.298], [7.563, 3.159, 13.835], [5.758, 6.522, 16.07], [9.977, 3.558, 14.214], [4.407, 10.116, 18.0], [4.386, 2.926, 15.12], [0.785, 2.8, 15.892], [7.16, 6.304, 14.456], [2.175, 6.565, 18.077], [1.28, 1.283, 8.134], [9.385, 10.08, 18.415], [2.229, 10.088, 14.97], [3.666, 2.46, 11.891], [7.266, 3.213, 17.981], [8.056, 10.286, 14.246], [1.055, 6.756, 16.099], [0.115, 9.669, 15.05]]}, "notes_on_the_results": {"known_limit": "Where our DFT code holds a lanthanide's 4f shell in the core, it uses pslibrary's PAW files with an added f projector. That projector was set by agreement with VASP, so a repeat in VASP isn't wholly independent. "}, "run_times": ["melt and quench of 2 cells with the learned potential PET-MAD, 64 runs (160 atoms): 2,707 to 10,926 s each on 4 vCPUs (AMD EPYC, Intel Xeon).", "r²SCAN relaxation in our DFT code, 126 runs (160 atoms): 123 to 1,698 s each on 16 vCPUs (AMD EPYC, Intel Xeon).", "HSE06 single point in our DFT code, 4 runs (160 atoms): 469 to 783 s each on 16 vCPUs (AMD EPYC, Intel Xeon)."]}